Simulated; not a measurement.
{"formula": "C4H6O6", "space_group": "P-1", "property": "Bader charges", "method": {"name": "r²SCAN+rVV10, with Bader's analysis of the density", "program": "our DFT code", "known_error": "In our tests on over 100 crystals, our DFT code's and VASP's mean charges of an element differed by 0.01 e in the median, and by about 0.3 e at most, in perchlorates, where our DFT code's match a calculation with all the electrons."}, "notes": ["Sites are numbered by element in the order of the structure's list, and are given only where an element's atoms differ by 0.05 e or more.", "A Bader charge is not an oxidation state: in a salt it's usually smaller, and in an alloy it also counts how the atoms share the space.", "Our own script averages the atoms' charges, and gives any maximum of the density on a bond between two like atoms of a non-metal or metalloid to those atoms.", "The remaining notes are on the crystal's structure and ground state.", "In a crystal of molecules, the gap in r²SCAN+rVV10 was typically 35 to 45% narrower than by G₀W₀ in our tests."], "values": {"mean_charges_e": {"C": 1.13, "H": 0.46, "O": -1.22}, "charges_of_unlike_sites_e": {"C1": 0.56, "C2": 0.58, "C3": 1.7, "C4": 1.69, "H1": 0.64, "H2": 0.09, "H3": 0.1, "H4": 0.63, "H5": 0.66, "H6": 0.66, "O1": -1.25, "O2": -1.19, "O3": -1.24, "O4": -1.18, "O5": -1.23, "O6": -1.23}, "mean_basin_volumes_Å3": {"C": 5.1, "H": 2.9, "O": 15.0}}, "structure": {"cell": {"a": 4.773, "b": 6.306, "c": 9.016, "alpha": 75.2, "beta": 89.53, "gamma": 78.42}, "sites": [["C", "2i", 0.0582, 0.2965, 0.3068], ["C", "2i", 0.0678, 0.8147, 0.8048], ["C", "2i", 0.1758, 0.1017, 0.1028], ["C", "2i", 0.1824, 0.6071, 0.6037], ["H", "2i", 0.0888, 0.5766, 0.1553], ["H", "2i", 0.1421, 0.9617, 0.7354], ["H", "2i", 0.2053, 0.1642, 0.3889], ["H", "2i", 0.4542, 0.6251, 0.8559], ["H", "2i", 0.4667, 0.693, 0.4615], ["H", "2i", 0.4599, 0.1034, 0.8749], ["O", "2i", 0.1826, 0.1771, 0.9631], ["O", "2i", 0.213, 0.4566, 0.2319], ["O", "2i", 0.2545, 0.4058, 0.615], ["O", "2i", 0.2785, 0.6662, 0.9083], ["O", "2i", 0.3024, 0.7618, 0.5177], ["O", "2i", 0.3748, 0.9476, 0.1874]], "relaxed_in": "r²SCAN+rVV10", "starting_structure": "a measured one from the Crystallography Open Database"}, "ground_state": {"method": "r²SCAN+rVV10", "program": "our DFT code", "energy_above_hull_meV_per_atom": 125, "magnetic_order": "none"}, "notes_on_the_results": {"notes": ["The remaining notes are on the crystal's structure and ground state.", "Its volume ends 7% smaller than in the measured structure from which it began. The calculation leaves out thermal and zero-point expansion."]}, "run_times": {"this_property": ["Our DFT code, r²SCAN+rVV10 single point with Bader charges (32 atoms, 160 k-points): 15 s on 16 vCPUs (AMD EPYC)."]}}